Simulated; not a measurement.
{"formula": "Cs2KNp3O12", "space_group": "R-3m", "property": "spin–orbit splittings at the band edges", "method": {"name": "r²SCAN with spin–orbit coupling", "program": "dft", "known_error": "In our tests on 11 semiconductors with no atom heavier than tellurium, r²SCAN's split-off energies were typically 5% under the measured ones (in Carrier and Wei, arXiv:cond-mat/0403409), while its gaps are usually too narrow, and its spin splittings have had only one test against measurement (Sakano et al., arXiv:1205.3005)."}, "notes": ["The bands, and so the gap, were made self-consistent with spin–orbit coupling, with no atom moved.", "The crystal has an inversion, which with time reversal keeps every level twofold, so no band's spins are split.", "Coordinates of k are in the reciprocal axes of the conventional cell.", "The remaining notes are on the crystal's structure and ground state.", "Where empty 5f levels set the gap, that in r²SCAN can be far narrower than a hybrid functional's, and we haven't tested it against measurement.", "With spin–orbit coupling a gap in r²SCAN is usually too narrow, so it needn't be nearer the real one than the gap without."], "values": {"r²SCAN_gap_without_the_coupling_eV": 1.2, "r²SCAN_gap_with_the_coupling_eV": 0.78, "valence_top_at": "zone-boundary point k = (0, 0, 1.5)", "conduction_bottom_at": "zone-boundary point k = (0, 0, 1.5)", "valence_spin_splitting_meV": 0, "valence_spin_splitting_coefficient_α_eV_Å": 0, "conduction_spin_splitting_meV": 0, "conduction_spin_splitting_coefficient_α_eV_Å": 0}, "structure": {"cell": {"a": 8.043, "c": 18.172}, "sites": [["Cs", "6c", 0, 0, 0.393], ["K", "3a", 0, 0, 0], ["Np", "9d", 0.5, 0, 0.5], ["O", "18h", 0.1268, 0.8732, 0.1518], ["O", "18h", 0.147, 0.853, 0.7346]], "relaxed_in": "r²SCAN", "starting_structure": "a calculated one from the Alexandria database"}, "ground_state": {"method": "r²SCAN", "program": "dft", "energy_above_hull_meV_per_atom": 27, "magnetic_order": "none"}, "notes_on_the_results": {"notes": ["Without the coupling, neither edge is a threefold level that lies clear of the other bands, so no split-off energy is given."]}, "run_times": {"this_property": ["r²SCAN+SOC single point with band energies (18 atoms, 3×3×3 k-mesh, with a search for the band edges over many further k-points): 2.8 min on 16 vCPUs (Intel Xeon)."]}}